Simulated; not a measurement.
{"formula": "K6AuH2F3", "space_group": "C2/m", "property": "band gap", "method": {"name": "HSE06, without phonons or spin–orbit coupling, but for the values that name the coupling", "program": "dft", "known_error": "In our tests on 150 semiconductors to which it gave 1 to 4 eV, HSE06 missed the measured gap by 0.3 eV on average, and was up to about 1 eV too narrow in ionic ones."}, "notes": ["The change that spin–orbit coupling makes to the gap is from HSE06 made self-consistent with it.", "Coordinates of k are in the reciprocal axes of the conventional cell."], "structure": {"cell": {"a": 17.679, "b": 3.961, "c": 8.143, "beta": 104.29}, "sites": [["K", "4i", 0.1655, 0, 0.5858], ["K", "4i", 0.1801, 0, 0.0828], ["K", "4i", 0.4916, 0, 0.2882], ["Au", "2a", 0, 0, 0], ["H", "4i", 0.3302, 0, 0.6611], ["F", "2c", 0, 0, 0.5], ["F", "4i", 0.3322, 0, 0.1764]], "relaxed_in": "r²SCAN", "starting_structure": "a calculated one from the Alexandria database"}, "values": {"band_gap_eV": 3.39, "gap_type": "indirect", "valence_top_at": "zone-boundary point k = (0.5, 0.5, −0.5)", "conduction_bottom_at": "zone-boundary point k = (1, 0, −0.5)", "least_direct_gap_eV": 3.55, "least_direct_gap_at": "zone-boundary point k = (0.5, 0.5, 0)", "band_gap_with_spin_orbit_eV": 3.35, "least_direct_gap_with_spin_orbit_eV": 3.42}, "ground_state": {"method": "r²SCAN", "program": "dft", "energy_above_hull_meV_per_atom": 70, "band_gap_eV": 3.0, "band_gap_with_spin_orbit_eV": 2.93, "magnetic_order": "none"}, "run_times": {"this_property": ["HSE06 single point with band energies, 2 runs (12 atoms): 8 s (15 k-points, bands at 4 k-points) and 14 s (36 k-points, bands at 5 k-points) on 16 vCPUs (Intel Xeon).", "HSE06+SOC single point with band energies (12 atoms, 15 k-points, bands at 4 k-points): 88 s on 16 vCPUs (Intel Xeon).", "Together these used 29 vCPU-minutes."]}}